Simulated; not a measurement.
{"formula": "FePt6Zn", "space_group": "P4/mmm", "property": "relaxed structure and formation energy", "method": {"name": "r²SCAN", "program": "our DFT code", "known_error": "On magnetic metals in our tests, it missed measured formation enthalpies by 0.08 eV per atom and volumes by 2% on average. Its competing phases and elements may have used one too. Put on one zero, their energies agreed within 0.13 meV per atom in nine of ten, but about one magnetic run in fifty ended in another state."}, "notes": ["A learned potential took the relaxation's first steps, and DFT finished it. No distortion of lower symmetry was looked for, except any that an order of spins or orbitals brings, so the crystal may be unstable against one.", "The values with spin–orbit coupling rest on a further run, with no atom moved and the spins started along c. All the others leave it out. In our tests on six compounds, our DFT code and VASP differed by 0.01 eV per atom on average in the coupling's effect on the formation energy.", "The hull is built from a list of measured and predicted phases of these elements, in the same method. Most of those were relaxed by a learned potential and then loosely by DFT, which in a few left the potential's cell as it was.", "In our tests the cohesive energies of 22 transition metals missed by 0.4 eV per atom on average, and a compound carries its elements' errors in proportion.", "The states at the Fermi level are averaged over about 0.1 eV.", "A label such as Pt1 counts that element's sites, in the structure's order.", "The formation energy is relative to ferromagnetic bcc Fe, fcc Pt and hcp Zn.", "Our list of phases has no other structure of this formula, so none was compared.", "r²SCAN puts the magnetic metals Cr, Fe and Co too low in energy beside many of their compounds, so one that has been made can seem unstable, most of all where that element is among its competing phases. In our tests, the formation energies of CoSb, Co₂P, Zr₂Co, HfCo₂, FeGe, FeSi and Cr₃Si lay about 0.1 to 0.2 eV per atom above measured ones, but those of Pt's alloys with Cr or Fe (CrPt₃, FePt, FePt₃ and Fe₃Pt) lay about as far below.", "r²SCAN can give a metal moments that are too large, or that the real one lacks, and can choose the wrong order."], "structure": {"cell": {"a": 3.895, "c": 7.759}, "sites": [["Fe", "1a", 0, 0, 0], ["Pt", "1c", 0.5, 0.5, 0], ["Pt", "1d", 0.5, 0.5, 0.5], ["Pt", "4i", 0, 0.5, 0.2468], ["Zn", "1b", 0, 0, 0.5]], "relaxed_in": "r²SCAN", "before_relaxation": {"source": "a calculated one from the Open Quantum Materials Database", "space_group": "P4/mmm", "cell": {"a": 3.926, "c": 7.81}, "sites": [["Fe", "1a", 0, 0, 0], ["Pt", "1c", 0.5, 0.5, 0], ["Pt", "1d", 0.5, 0.5, 0.5], ["Pt", "4i", 0, 0.5, 0.2462], ["Zn", "1b", 0, 0, 0.5]]}}, "values": {"formation_energy_eV_per_atom": -0.344, "energy_above_hull_meV_per_atom": 0, "cohesive_energy_eV_per_atom": 5.37, "band_gap_eV": 0.0, "states_at_fermi_level_per_eV_per_atom": 0.77, "unenhanced_sommerfeld_coefficient_mJ_per_K2_per_mol_of_atoms": 1.82, "density_g_per_cm3": 18.23, "volume_Å3_per_atom": 14.71, "magnetic_order": "ferromagnetic", "kind_of_order_is_decided_in_this_method": true, "net_moment_μB_per_formula_unit": 4.78, "formation_energy_with_spin_orbit_eV_per_atom": -0.321, "band_gap_with_spin_orbit_eV": 0.0, "states_at_fermi_level_with_spin_orbit_per_eV_per_atom": 0.75, "dimensions_of_bonding": 3, "is_polar": false, "nearest_neighbours_Å": {"Fe–Pt": 2.73, "Pt–Pt": 2.73, "Pt–Zn": 2.75}, "neighbours": {"Fe": "12 Pt (8 at 2.73 and 4 at 2.75 Å) [cuboctahedron]", "Pt1": "8 Pt at 2.73 Å and 4 Fe at 2.75 Å [cuboctahedron]", "Pt2": "4 Zn at 2.75 Å and 8 Pt at 2.77 Å [cuboctahedron]", "Pt3": "2 Fe at 2.73 Å, 8 Pt (2 at 2.73, 4 at 2.75 and 2 at 2.77 Å) and 2 Zn at 2.77 Å [cuboctahedron]", "Zn": "12 Pt (4 at 2.75 and 8 at 2.77 Å) [cuboctahedron]"}, "shortest_distances_of_other_pairs_Å": {"Fe–Zn": 3.88, "Fe–Fe": 3.89, "Zn–Zn": 3.89}, "lowest_mixture_of_other_formulas": [{"formula": "FePt3", "space_group": "Pm-3m", "share_of_atoms": 0.5, "formation_energy_eV_per_atom": -0.297, "structure_is_from": "the Materials Project"}, {"formula": "Pt3Zn", "space_group": "Pm-3m", "share_of_atoms": 0.5, "formation_energy_eV_per_atom": -0.364, "structure_is_from": "the Materials Project"}], "energy_above_that_mixture_meV_per_atom": -13}, "notes_on_the_results": {"notes": ["The relaxed crystal is itself among the listed phases, one from OQMD."]}, "run_times": {"relaxation_and_ground_state": ["The learned potential PET-OMat, first guess at the structure, which DFT may not use (8 atoms): 13 s on 4 vCPUs (Intel Xeon).", "Our DFT code, r²SCAN single point, 14 runs: from 11 s (8 atoms, 64 k-points, spin-polarised) to 2.0 min (32 atoms, 96 k-points, spin-polarised, light settings) on 4 vCPUs, summing to 8.7 min.", "Our DFT code, r²SCAN single point (16 atoms, 400 k-points, spin-polarised): 51 s on 16 vCPUs (Intel Xeon).", "Our DFT code, r²SCAN relaxation (8 atoms, 300 k-points, spin-polarised, 6 steps): 31 s on 4 vCPUs (Intel Xeon 6975P-C).", "Our DFT code, r²SCAN relaxation (16 atoms, 150 k-points, spin-polarised, 4 steps): 4 s on one H100 GPU.", "Our DFT code, r²SCAN relaxation (16 atoms, 400 k-points, spin-polarised, 4 steps): 38 s on 16 vCPUs (Intel Xeon).", "Our DFT code, r²SCAN single point with band energies (8 atoms, 800 k-points, bands at 175 k-points, spin-polarised): 27 s on 16 vCPUs (Intel Xeon).", "Our DFT code, r²SCAN single point with density of states (8 atoms, 144 k-points, 1,152-point k-mesh for the density of states, spin-polarised): 27 s on 4 vCPUs (Intel Xeon 6975P-C).", "Our DFT code, r²SCAN+SOC single point with density of states (8 atoms, 144 k-points, 1,152-point k-mesh for the density of states): 5.2 min on 4 vCPUs (Intel Xeon 6975P-C).", "Together these used 91 vCPU-minutes and 4 s of an H100."]}}